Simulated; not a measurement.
{"formula": "La3SbTe2", "space_group": "C2/c", "property": "orbital make-up of the electronic states", "method": {"name": "r²SCAN+rVV10, with Löwdin's projections of the states", "program": "our DFT code", "known_error": "In our tests on 61 crystals, our DFT code and VASP agreed within 0.05 eV on a centre and 1 point on a share nine times in ten, but another choice of orbitals often changes a share by 10 to 60% of itself, and typically moves a centre by 0.1 eV, or by 0.3 for an early metal's d and 0.7 for a metal's p."}, "notes": ["Our DFT code projects the states on free atoms' orbitals, made orthogonal by Löwdin's method, and our own script averages over energy, so counts and shares are approximate.", "A shell's centre is the mean energy of the middle 80% of its filled states, over all its element's atoms, and its marks are the means around their 10% and 90% points. Its count includes its share of the bonds, so a formally empty shell has one too.", "Energies are from the Fermi level, and states are counted down to −12 eV, or −17 for La 5d, Sb 5s, Sb 5p, Te 5s and Te 5p. A shell may have gaps between its marks, so its centre is a mean and needn't be a level. Weight in a distant band can pull a mark far out, and the centre too.", "Densities of states are of both spins, and are converged to about 5%, except beside narrow peaks and in dips. Those at the Fermi level are averaged over about 0.1 eV, so beside a steep edge they take in its tail.", "The rest of the states lies in shells that aren't named, such as most elements' outer s, or in no orbital, as between the atoms. Most metals' empty p shells aren't projected on, so their neighbours' counts and shares take in part of that weight.", "The d shell of La is wide enough to take in part of the neighbours' states, so its weight in the filled states and at the Fermi level can be too high.", "The f shell of La is empty in the free atom, so its count is mixed in from other states, and its weight in the filled states and at the Fermi level depends much on the projection.", "These states are calculated without spin–orbit coupling, which would split Sb 5p and Te 5p."], "structure": {"cell": {"a": 7.944, "b": 13.733, "c": 7.954, "beta": 109.42}, "sites": [["La", "4c", 0.25, 0.25, 0], ["La", "8f", 0.2424, 0.081, 0.4991], ["Sb", "4e", 0, 0.915, 0.25], ["Te", "4e", 0, 0.2517, 0.25], ["Te", "4e", 0, 0.5831, 0.25]], "relaxed_in": "r²SCAN+rVV10", "starting_structure": "a calculated one from the Alexandria database"}, "values": {"filled_shells": {"La 5d": {"electrons_per_atom": 2.1, "centre_eV": null, "lower_mark_eV": null, "upper_mark_eV": -0.3}, "La 4f": {"electrons_per_atom": 0.2, "centre_eV": -2.02, "lower_mark_eV": -4.1, "upper_mark_eV": -0.1}, "Sb 5s": {"electrons_per_atom": 1.5, "centre_eV": -9.38, "lower_mark_eV": -9.5, "upper_mark_eV": -9.1}, "Sb 5p": {"electrons_per_atom": 3.7, "centre_eV": -2.53, "lower_mark_eV": -3.5, "upper_mark_eV": -2.0}, "Te 5s": {"electrons_per_atom": 1.6, "centre_eV": -12.18, "lower_mark_eV": -12.4, "upper_mark_eV": -12.0}, "Te 5p": {"electrons_per_atom": 4.4, "centre_eV": -3.94, "lower_mark_eV": -4.7, "upper_mark_eV": -3.1}}, "states_at_the_fermi_level_per_eV_per_atom": 0.52, "mean_states_per_eV_per_atom_in_ranges_from_the_fermi_level": {"−1.5 to 0 eV": 0.22, "−0.3 to 0 eV": 0.46, "0 to 0.3 eV": 0.62, "0 to 1.5 eV": 2.4}, "shares_at_the_fermi_level_percent": {"La 5d": 72, "La 4f": 15, "Te 5p": 4, "Sb 5p": 3, "the rest": 5}, "states_at_the_fermi_level_per_eV_per_atom_of_its_element": {"La 5d": 0.74, "La 4f": 0.16, "Sb 5s": 0.003, "Sb 5p": 0.094, "Te 5s": 0.003, "Te 5p": 0.062}}, "ground_state": {"method": "r²SCAN+rVV10", "program": "our DFT code", "energy_above_hull_meV_per_atom": 0, "magnetic_order": "none"}, "notes_on_the_results": {"notes": ["Part of La 5d lies far down, among the s bands, which pull its lower mark down to −8.0 eV, and can pull its centre too, which comes out at −2.96 eV, so neither is given as a value.", "Within 1.5 eV of the Fermi level the density of states, per eV and atom and averaged over about 0.1 eV, is highest (12.33) at the upper end of that range. Unaveraged, it is under 0.002, as in a gap or a very light band, from about −1.72 to −1.37 eV."]}, "run_times": {"this_property": ["Our DFT code, r²SCAN+rVV10 single point with density of states (12 atoms, 180 k-points, 900-point k-mesh for the density of states): 74 s on 16 vCPUs (AMD EPYC)."]}}